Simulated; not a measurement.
{"formula": "CaMg3(CO3)4", "space_group": "R32", "property": "point defect", "of": {"defect": "Li on Ca's site"}, "method": {"name": "HSE06 supercell at one k-point, with the atoms held where r²SCAN left them after a search in PBEsol, and corrected for its size", "program": "VASP 6.6.1, with our DFT code for the band gap and the permittivities, and pydefect 0.10.1 for the correction", "known_error": "Only two deep acceptors' levels were checked, which were 0.06 and 0.13 eV deeper than measured; it binds localised holes less deeply than our study in r²SCAN, by up to 2 eV in the widest gaps."}, "notes": ["Charges from +1 to −1 were calculated, in a supercell of 80 atoms whose images lie 9.5 Å apart. There, at one mean-value k-point, away from Γ, VASP relaxed ten defect structures with PBEsol, and then, with r²SCAN, the best at each charge that the defect held. A relaxation stops, often at its first step in the second functional, once it is predicted to gain under 4 meV more in the first or 8 meV in the second, and that gain is counted. One that runs out of steps may have up to 50 meV left. The size correction (after Kumagai and Oba) uses a static permittivity of 7.8 to 8.5 by axis.", "Only the nearest neighbours are listed, so longer bonds may be left out.", "The remaining notes are on the crystal's structure and ground state.", "The gap in r²SCAN is typically 20 to 30% too narrow, by our tests."], "caution": "Some of these results are doubtful; see the notes after them.", "structure": {"cell": {"a": 9.507, "c": 7.773}, "sites": [["Ca", "3a", 0, 0, 0], ["Mg", "9d", 0.5438, 0, 0], ["C", "3b", 0, 0, 0.5], ["C", "9e", 0.4553, 0, 0.5], ["O", "9e", 0.5909, 0, 0.5], ["O", "9e", 0.8649, 0, 0.5], ["O", "18f", 0.0106, 0.2088, 0.1826]], "relaxed_in": "r²SCAN", "starting_structure": "a measured one from the Crystallography Open Database"}, "values": {"host_band_gap_eV": 7.04, "stable_charges": [0, -1], "further_charges_may_be_stable": true, "transition_levels": [{"charges": "0/-1", "above_valence_band_eV": 0.68, "below_conduction_band_eV": 6.35}]}, "ground_state": {"method": "r²SCAN", "program": "our DFT code", "energy_above_hull_meV_per_atom": 5, "magnetic_order": "none"}, "notes_on_the_results": {"notes": ["VASP then ran HSE06 on two of the defect's structures and on the perfect cell, with the atoms held. Those are the states that were stable in r²SCAN or might become so, and the hybrid hasn't tested any other charge. The valence-band top is the perfect cell's highest level, moved by r²SCAN's step from its k-point to the true top, and the gap of 7.0 eV is HSE06's by our DFT code.", "As the Fermi level rises through the gap, the defect's charge goes from 0 to −1. (0/−1) lies 0.68 eV above the valence-band top and 6.35 eV below the conduction-band bottom. No positive state was found to be stable in the gap (but no starting structure put a second hole into the first one's distortion).", "Counting from the valence-band top, the study from r²SCAN's energies, in the same gap, has (0/−1) at 1.78 eV. That study's energy at a charge of 0 isn't plain r²SCAN's, whose self-interaction tends to spread a carrier. The trapped hole's energy is taken from its orbital, as calculated in the same structure without that carrier.", "At a charge of −1, it has 6 O at 2.34 to 2.40 Å, where Ca had 6 O at 2.40 Å. At a charge of 0, with one unpaired electron and 78% of the atoms' spin on two O, it has 3 O at 1.98 to 2.04 Å, where Ca had 6 O at 2.40 Å (of which 3 O are now 2.89 to 3.12 Å away), and lies 0.7 Å off the site.", "With self-interaction taken out, the study in r²SCAN traps a hole 1.78 eV from the valence-band top, at a charge of 0. Methods can differ by half an eV or more on such a carrier, even on one structure.", "HSE06 often makes so wide a gap too narrow, by a few tenths of an eV or, in the widest, by over 2 eV, so levels may lie further from one edge or both than is given, and one just inside the true gap may be missed."]}, "run_times": {"this_property": ["Our DFT code, r²SCAN single point (20 atoms, 54 k-points): 12 s on 4 vCPUs (AMD EPYC).", "Our DFT code, HSE06 single point with band energies (20 atoms, 3×3×3 k-mesh, bands at 4 k-points): 36 s on 16 vCPUs (AMD EPYC).", "Our DFT code, r²SCAN single point with band energies (20 atoms, 100 k-points, bands at 4 k-points): 14 s on 4 vCPUs (AMD EPYC).", "Our DFT code, r²SCAN DFPT Γ-point phonons, permittivity and Born charges with their ground state (20 atoms, 54 k-points, further k-points of its own for the field's response): 31 s on 16 vCPUs (AMD EPYC).", "pydefect, finite-size charge corrections, 16 runs: 2 to 4 s each on 4 vCPUs, summing to 40 s.", "Its runs, timed or not, include those on the perfect crystal, and the semilocal search for the defect's structures."]}}